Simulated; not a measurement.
{"formula": "MgMnGaO4", "space_group": "P4_122", "property": "altermagnetism and spin splitting", "method": {"name": "r²SCAN+U (U = 1.7 eV on Mn)", "program": "dft", "known_error": "Its classing of a given order agreed with a second analysis for all 137 antiferromagnets in our tests, so it is as sure as the calculated order and structure."}, "notes": ["The remaining notes are on the crystal's structure and ground state.", "In our tests on oxides, the gap in r²SCAN with a U missed measured ones by 0.5 eV on average, and was about as often too wide as too narrow.", "r²SCAN+U can choose the wrong magnetic order, or give one to a crystal that really has none."], "caution": "The crystal's structure or ground state is in some doubt; see the notes after the results.", "values": {"is_altermagnet": false, "largest_spin_moment_within_a_sphere_μB": 3.37, "best_other_order_less_best_altermagnet_meV_per_magnetic_atom": -2.0}, "structure": {"cell": {"a": 5.804, "c": 8.831}, "sites": [["Mg", "4c", 0.2484, 0.2484, 0.375], ["Mn", "4a", 0, 0.2512, 0], ["Ga", "4b", 0.5, 0.2504, 0], ["O", "8d", 0.0295, 0.2489, 0.7502], ["O", "8d", 0.2498, 0.4806, 0.9853]], "relaxed_in": "r²SCAN+U (U = 1.7 eV on Mn)", "starting_structure": "a calculated one from the Open Quantum Materials Database"}, "ground_state": {"method": "r²SCAN+U", "program": "dft", "energy_above_hull_meV_per_atom": 33, "magnetic_order": "antiferromagnetic"}, "notes_on_the_results": {"notes": ["In the calculated order, spins are opposed in all of the Mn–Mn pairs at 3.02 Å. The real crystal's pattern can be another.", "It isn't an altermagnet, since a translation takes one spin's atoms to the other's, which makes the two spins' bands the same at every k-point. Of the orders that were searched, the best altermagnet lies 2 meV per Mn higher. That compares the best order of each sort on the structure and k-points of the search's rougher runs, and so leaves out what each gains by relaxing.", "The remaining notes are on the crystal's structure and ground state.", "In rougher runs, whose k-points may differ, another magnetic order lies only 2.0 meV per Mn above the one that is given, and has a gap in r²SCAN+U that is about 0.5 eV narrower."]}}